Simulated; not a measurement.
{"formula": "Sr3Te2Se", "space_group": "P-3m1", "property": "effective masses", "method": {"name": "r²SCAN+rVV10 without spin–orbit coupling or phonons, as the bare bands' conductivity masses, averaged over each edge's carriers at 300 K", "program": "The DFT code and BoltzTraP2 26.3.1", "known_error": "In our tests against HSE06 with spin–orbit coupling, r²SCAN's mean masses were 8% off for the electrons of 12 semiconductors and 13% off for the holes of nine, which were mostly too light."}, "notes": ["A carrier's mass is the harmonic mean over directions.", "The distance to the next band is the least at one k-point, among the states within 0.1 eV of the edge.", "Spin–orbit coupling on its heavy atoms can change the masses markedly.", "Spin–orbit coupling splits a degenerate valence top, and can make the holes' density-of-states mass lighter.", "The remaining notes are on the crystal's structure and ground state.", "The gap in r²SCAN+rVV10 is typically 20 to 30% too narrow, by our tests.", "With spin–orbit coupling a gap in r²SCAN+rVV10 is usually too narrow, so it needn't be nearer the real one than the gap without."], "values": {"electron_mass_mₑ": 0.37, "electron_masses_by_direction_mₑ": {"in the ab plane": 0.37, "along c": 0.38}, "electron_density_of_states_mass_mₑ": 0.94, "effective_density_of_conduction_states_at_300_K_per_cm3": 2.3e+19, "conduction_bottom_at": "M", "distance_to_the_next_conduction_band_eV": 1.4, "hole_mass_mₑ": 0.67, "hole_masses_by_direction_mₑ": {"in the ab plane": 0.58, "along c": 1.0}, "hole_density_of_states_mass_mₑ": 1.1, "effective_density_of_valence_states_at_300_K_per_cm3": 2.8e+19, "valence_top_at": "Γ", "distance_to_the_next_valence_band_eV": 0.0}, "structure": {"cell": {"a": 4.61, "c": 11.32}, "sites": [["Sr", "1a", 0, 0, 0], ["Sr", "2d", "1/3", "2/3", 0.3467], ["Te", "2d", "1/3", "2/3", 0.8268], ["Se", "1b", 0, 0, 0.5]], "relaxed_in": "r²SCAN+rVV10", "starting_structure": "a calculated one from the Open Quantum Materials Database"}, "ground_state": {"method": "r²SCAN+rVV10", "program": "dft", "energy_above_hull_meV_per_atom": 15, "magnetic_order": "none"}, "notes_on_the_results": {"notes": ["Two bands meet at the valence top."]}, "run_times": {"this_property": ["r²SCAN+rVV10 single point with band energies (6 atoms, 50 k-points, bands at 31 k-points): 11 s on 4 vCPUs (AMD EPYC).", "r²SCAN+rVV10 single point with band energies, 5 runs (6 atoms, 50 k-points): from 6 s (bands at 250 k-points) to 10 s (bands at 320 k-points) on 16 vCPUs (AMD EPYC), summing to 40 s.", "BoltzTraP2, band interpolation and Boltzmann transport (6 atoms, 4 bands, 658 irreducible k-points): 15 s on 4 vCPUs (AMD EPYC).", "Together these used 12 vCPU-minutes."]}}